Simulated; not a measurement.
{"fragment": "SiClCH3", "formula": "SiCH3Cl", "face": "W(110)", "about": "Part of a network of reactions for the thermal atomic layer deposition of W on itself. The slab was cut from the crystal at rev-vdW-DF2's lattice (a = 3.172 Å), and is 6.7 Å thick, with its lowest 50% of atoms held. In rev-vdW-DF2's tests of this slab with Cl, CO and an adatom, a finer k-mesh than the energies' moved an energy of adsorption by up to 0.04 eV (2.1%), a wider cell (where the site was the same) by 0.010 eV (0.5%), and more held layers by 0.02 eV (0.8%), where the percentages are of those energies' mean size.", "method": "Plane-wave PAW DFT. rev-vdW-DF2 made the structures and vibrations, from starts that learned potentials proposed, and r²SCAN+rVV10, optB88-vdW and RPBE are single points on those structures. optB88-vdW is close kin to rev-vdW-DF2, so their agreement shows little, and RPBE has no dispersion, so it binds large fragments too weakly. A star marks what is adsorbed. Each fragment is alone in its cell on a clean face, where a film that grows is crowded and rough. Energies are electronic, with no zero-point energy unless they say so. The slab is W64, with its lowest 32 atoms held, in a cell of 1.14 nm² by 25 Å, with a dipole correction. Its k-mesh is 3×3 for structures and 3×3 for energies, which are extrapolated from a Gaussian smearing of 0.2 eV. Each energy had a search for lower electronic states. rev-vdW-DF2's also tested for a magnet, and the other methods have spin only where it found one. Free molecules and solids were relaxed in rev-vdW-DF2 too, in cells and meshes of their own, and each method has one cutoff for them and the slab. Atoms count as bonded within 1.22 times the sum of their covalent radii plus 0.1 Å, and hollows of different stacking aren't told apart. Wavenumbers are with the slab held still, so by the reduced mass the stretch of a bond to one of its atoms is too low, by up to about half where that atom is much the lighter.", "search": "The learned potential PET-MAD relaxed 112 starts, which were made by docking it at random sites. Another learned potential relaxed 144 more starts. DFT relaxed 4 of the proposed structures.", "known_errors": ["Against 9 binding energies of H, O and small molecules on Ru, Rh and Ir, derived from measurements, the mean absolute error was 0.33 eV (29% of the mean size) in rev-vdW-DF2, 0.49 (43%) in r²SCAN+rVV10, 0.33 (29%) in optB88-vdW and 0.29 (25%) in RPBE. In rev-vdW-DF2, all of them were too strong. RPBE's error is mostly that of NH₃ and two alkanes, which it binds too weakly or not at all. In rev-vdW-DF2, 7 differences between them of over 0.2 eV (0.61 on average) were 25% off, and 100% had the right sign. So rev-vdW-DF2 missed our pass mark (0.2 eV and 25%, with differences under 50% off and 85% right in sign). Trends between faces are barely tested. No measured case had a halogen, a precursor or a large ligand, or was on Mo or a compound.", "A random 75 early fragments were searched again, about three times as hard and from another seed. In rev-vdW-DF2 that found a state over 0.1 eV lower (3% of a mean formation energy) in 6 of them, by at most 0.8 eV. The larger ones among them had had about 50 to 65 starts on PET-MAD, where later ones have 112."], "first_starts_that_became_something_else_on_PET-MAD": {"SiCH3* + Cl*": 109}, "formation_energy_eV": {"reaction": "CH4(g) + SiH4(g) + HCl(g) → SiClCH3* + 3 H2(g)", "rev-vdW-DF2": -1.91, "r²SCAN+rVV10": -2.13, "optB88-vdW": -1.83, "RPBE": -1.05, "range": "1.08 eV, 62% of their mean size (0.30 eV without RPBE)", "signs": "agree"}, "in_rev-vdW-DF2": {"bonded": "Si to 3 W", "bonds_to_the_slab_Å": {"Si5–W(s)": [2.48, 2.68, 2.71]}, "own_bonds_Å": {"C1–H2": 1.14, "C1–H3": 1.1, "C1–H4": 1.1, "C1–Si5": 1.91, "Si5–Cl6": 2.12}, "bader_charge_e": -0.36, "bader_charges_e": {"C1": -0.75, "H2": -0.03, "H3": 0.06, "H4": 0.05, "Si5": 1.05, "Cl6": -0.74}, "work_function_eV": {"clean": 5.02, "with_it": 5.02}, "d_band_centre_of_the_bonded_atoms_when_clean_eV": 0.0, "largest_move_of_a_slab_atom_Å": 0.08, "wavenumbers_cm-1": "30 62 109 118 175 212 269 313 476 627 725 755 1274 1285 1401 2544 2952 3027", "structure_Å": "C1 0.00 0.00 2.74; H2 -0.29 -0.86 2.07; H3 -0.82 0.06 3.48; H4 0.93 -0.35 3.22; Si5 0.26 1.75 2.01; Cl6 -0.17 2.94 3.71; W(s) -1.34 2.60 0.04; W(s) -0.44 -0.01 0.06; W(s) 1.46 2.62 0.03"}, "doubts": ["Some of these results are doubtful; see the notes after them."], "notes_on_the_results": {"doubts": ["In DFT 3 of its 4 starts didn't stay whole, and the lowest of those became SiCH3* + Cl*, so this minimum may be a high and short-lived one, whose energy is no guide to how strongly the face binds it."]}, "run_times": ["a search for a fragment's poses with the learned potential PET-MAD (70 atoms): 279 s on 16 vCPUs (Intel Xeon).", "relaxations with a learned potential, and not DFT (70 atoms): 14 s on one shared H100.", "rev-vdW-DF2 relaxation of a slab, 5 runs (64 to 70 atoms): 78 to 1,496 s each on 16 vCPUs (AMD EPYC, Intel Xeon).", "rev-vdW-DF2 single point on a slab, with a search for lower electronic states, 3 runs (64 to 70 atoms): 122 to 818 s each on 16 vCPUs (AMD EPYC, Intel Xeon).", "r²SCAN+rVV10 single point on a slab, with a search for lower electronic states, 2 runs (64 to 70 atoms): 151 to 249 s each on 16 vCPUs (AMD EPYC, Intel Xeon).", "optB88-vdW single point on a slab, with a search for lower electronic states, 2 runs (64 to 70 atoms): 45 to 177 s each on 16 vCPUs (AMD EPYC, Intel Xeon).", "RPBE single point on a slab, with a search for lower electronic states, 2 runs (64 to 70 atoms): 29 to 68 s each on 16 vCPUs (AMD EPYC, Intel Xeon).", "rev-vdW-DF2 force constants of an adsorbate by finite differences in the DFT code (70 atoms): 3,191 s on 16 vCPUs (Intel Xeon)."]}